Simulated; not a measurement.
{"film": "amorphous In–Zn oxide (In:Zn = 5:1)", "defect": "one added H", "method": "Plane-wave PAW DFT in our DFT code, at the one k-point (¼, ¼, ¼) and at the film's own fixed lattice. r²SCAN found the structures, with the middle of a smooth cutoff at 330 eV in the searches and then at 540 eV. HSE06, DD-PBE0 and HISS are single points at those structures, at 510 eV. DD-PBE0 has 1/ε∞ = 0.244 of exact exchange, by the film's calculated ε∞, and HISS is a double range-separated hybrid. An even number of electrons was relaxed without spin, and then tested for a lower magnetic state in r²SCAN, but in the hybrids only at saddles with a narrow gap. \"HSE06, relaxed\" is no single point, but has each structure converged again in HSE06. At each charge DFT relaxed starting structures about the site, and for a full shell that stayed there a learned potential proposed more. The lowest form at the site was taken, which needn't be the lowest in the cell. Where hops were searched, it then settled, step by step, into any lower minimum that it reaches with its electrons kept, either over less than 0.2 eV or, if that minimum is no hop away, by a way no higher than its lowest hop. Values are for the settled form unless they say otherwise. H was searched throughout one sphere, of radius 3.5 Å about an O, so its forms lie at different places. At +1 it's a hydroxyl. At −1 it was searched as H⁻ on metal, and separately as a hydroxyl beside two electrons that metals trap within 4.2 Å of the H, and a level takes the lower of those in each method unless it says otherwise. That second search mostly began by drawing two metals together as the O between them made way. It had no learned potential, hops or settling, so how fast its form arises is unknown, and charge 0 wasn't started from it. A formation energy has the Fermi level at the conduction edge, counts O from ½O₂ and H from ½H₂ at rest, and has Kumagai and Oba's correction for a charge's images. A level (q/q′) is the Fermi level at which those charges tie. Levels are counted from the same method's conduction edge in the perfect cell, with its atoms at rest, so a negative one is in the gap and a positive one in the band. A hop moves an O or H by over 1.5 Å to another site, or changes what an H is bonded to. It keeps any trapped electrons at every minimum and saddle on its way, and in r²SCAN has a barrier back of at least 0.15 eV. Its barrier is r²SCAN's highest saddle over the start, with no zero-point energy or correction for images. Where it has several, those within 0.1 eV of that one were tested too, and some lower ones, as where its prefactor is large. Its rate adds the waiting time over any of them that lengthens the wait by a quarter or more in some method. An untested one may still be the slowest. A rate is along that one way, and counts no time in any minimum but the start. A hop's end may fall further. A single hop may be undone, so these aren't the activation energies of diffusion. Rates are from harmonic transition-state theory with quantum modes and no thermal expansion, times Skodje and Truhlar's tunnelling factor for a parabolic barrier. A prefactor is one saddle's rate divided by exp(−barrier/kT), so it includes the zero-point energy, which the barrier leaves out. Every method's rate has r²SCAN's prefactor, in which any other mode within 15 cm⁻¹ of zero counts as 15. A site that has no such form, as one that traps nothing, has no value. A hop is a site's lowest of its sort in r²SCAN, even where the defect would sooner ionise. A site has no value where none of that sort was converged, and may have none where its search suggests a lower one, so those that have one needn't be typical. Nor has it one in a method in which the hop is shallow, with a filled level at its start or a counted saddle over the conduction edge or within 0.3 eV of it. Two sites of a cell that give the same values, as where they lead to one form, count once. Each quantity is over the sites that have it in all the methods shown, and a method that lacks over a fifth of its sites isn't shown. Sites are grouped by the metals about the vacant site, the hydroxyl's O or the hydride, and for a level about the O that was taken out.", "film's_making": "The film is modelled by 7 cubic, periodic and stoichiometric cells of 174 atoms, with no surface and no hydrogen of their own. A learned potential cooled each from a melt, at 30 K/ps from 1,900 to 700 K, at no pressure. Most compositions were cooled more slowly, but those like this one then tend to crystallise. 1 more of this film's cells was dropped for beginning to crystallise. r²SCAN relaxed the cells to zero pressure, though a cube keeps a shear stress of about 1 GPa, and aged them: it put a vacancy (neutral, and +2) or a proton at each O, or a hydride beside each metal atom, relaxed, undid that and relaxed again, and kept any form that was over 0.04 eV lower with no O–O or metal–metal bond. A wider search can still find lower ones. A sputtered or ALD film isn't made so, and its structure may differ.", "known_errors": {"levels": "At 34 sites r²SCAN's search was repeated with twice the effort and another seed. Of their 60 forms, 49 kept their energy within 0.05 eV. Seven came out lower, by up to 0.4 eV (about 30% of r²SCAN's gap), and four higher, by up to 0.75. Forms in five compositions were relaxed again in cells eight times as large, in r²SCAN at the lower cutoff and with no new search. Some bare vacancies then gave their electrons to the band, and fell by 0.4 to 1.5 eV (30% of r²SCAN's gap or more), so the small cell can hold forms that a film wouldn't. They were all three neutral ones whose filled level lay within 0.3 eV of the conduction edge, three of 13 from there to 0.7, and seven of nine at +1 within 0.6, but none of 13 deeper forms. With electrons kept at the defect, 39 levels moved by 0.05 eV (root mean square; 4% of that gap), and 81 formation energies by 0.06, but 20 others, in which more than five atoms move over 0.5 Å, by 0.18 (15%). At the same structures, 16 r²SCAN levels differed in VASP by 0.04 eV, and 40 formation energies by 0.07 (root mean squares; 3 and 5% of the gap). From each method's conduction edge, 29 levels lay on average 0.57 eV higher in r²SCAN than in the RPA with G₀W₀'s edge, and 0.40 higher in HSE06 (19 and 14% of G₀W₀'s gap). DD-PBE0's and HISS's differed from the RPA's by 2 and 5% of it (root mean squares), though their gaps are 17% wider. Those tests were made before the hydroxyl was searched at −1. With about twice the starts its energy stayed within 0.05 eV at 17 of 24 sites, fell at six, by up to 0.3 eV (about 25% of r²SCAN's gap), and rose at one, by 0.4. A site then also starts from the whole cell's other minima, which lowered about one in eight, by a median of 0.3 eV and up to 1.2. Others may be missed by as much. In cells eight times as large, 20 forms with two electrons trapped beside one H were relaxed again too. Five of the nine whose filled level lay over r²SCAN's conduction edge or within 0.3 eV of it gave them to the band, but none of 11 deeper ones. With their electrons kept, their levels moved by 0.05 eV (root mean square; 3% of r²SCAN's gap). With the hydroxyl, 13 r²SCAN levels differed in VASP by 0.02 eV (2% of the gap), and 11 lay on average 0.57 eV over the RPA's, HSE06's 0.36 over, DD-PBE0's 0.04 under and HISS's 0.06 over (19, 12, 1 and 2% of G₀W₀'s gap). The correction for images puts its whole charge at the H, which by a model of two point charges lowers its level by about 0.02 eV.", "hops": "At 34 sites r²SCAN's search was repeated with twice the effort and another seed. Of their 50 lowest barriers, 37 stayed within 0.05 eV. The rest moved by a median of 24%, and three several-fold, mostly as the defect began in another form. At the full cutoff and with opposite finite differences, 12 hops' r²SCAN prefactors moved by 0.08 of a decade (root mean square; 20%), but the harmonic approximation itself wasn't tested. Converged again in cells eight times as large, in r²SCAN at the lower cutoff, 61 barriers moved by 0.10 eV (root mean square; 12% of their mean), and most where the defect rearranges the film widely. Nine more had saddles whose filled level lay over r²SCAN's conduction edge or within 0.3 eV of it, and at least four of those ionised. Even with their electrons kept at the defect, the nine fell by 25% on average (17% in HSE06 at those structures), and two by over 75%. At the same structures, 31 r²SCAN barriers differed in VASP by 0.05 eV (root mean square; 6%). Against the RPA at the same structures, 36 barriers of defects with H were on average 12% lower in r²SCAN, and 7 to 8% in HSE06 and DD-PBE0, while HISS's scattered by 12%. For 24 of bare vacancies, the root mean square difference was 5% in HSE06 and DD-PBE0, 10% in r²SCAN and 14% in HISS. "}, "lab_check": {"levels": "We found no measured thermodynamic level or formation energy of this defect in an amorphous film, so those and their trends with composition are unchecked. r²SCAN and HSE06 make H a shallow donor in crystalline ZnO, In₂O₃ and β-Ga₂O₃, as H or muonium is observed to be, while DD-PBE0 and HISS put its (+1/−1) level 0.3 eV under β-Ga₂O₃'s conduction edge. In dense amorphous InGaZnO₄ each method makes the lowest H⁺ stabler than the lowest H⁻ up to the conduction edge, in all eight cells, and in HSE06 no neutral atom was stable at any of 58 sites, as measured carriers and muons imply. A hydroxyl beside two trapped electrons, which was searched after that check, is stabler than the cell's lowest H⁺ at the edge in one of them in DD-PBE0 and HISS, and in none in r²SCAN or HSE06. With no bar set, H⁻'s filled level there (at the 50 or so sites where it stood out from the valence band) was on average 27% shallower in HSE06 than a measured state that grows with H but may be OH's, and 3 to 6% deeper in HISS and DD-PBE0. Five of hydrogen's harmonic wavenumbers in crystalline ZnO and In₂O₃ were 5.3% from measured ones in r²SCAN (root mean square, with the stretches' anharmonicity taken out), which just misses our bar of 5%. HSE06's gap of amorphous InGaZnO₄ is 21% under measured ones, and DD-PBE0's and HISS's are 8 to 9% over.", "hops": "We found no measurement of single hops in a film, or of H⁻'s, so only H⁺'s long-range diffusion was tested. For H⁺ in crystalline In₂O₃, HSE06's diffusivity at 450 °C was 6 times the measured one, within our bar of 30 times, but its activation energy was 44% (0.21 eV) too high, which misses our bar of 25%. In amorphous InGaZnO₄, HSE06's diffusivity (a geometric mean of eight cells) was off from four measured ones by a factor of 12 (from the logarithms' root mean square), within the bar of 30, being about 12 times too low at 100 °C and 19 times too high at 400. Its activation energy was 54% (0.44 eV) over the slope through those four, which misses the bar of 25%, and the other methods' were 46 to 68% over. The search was widened after the first comparison, in which HSE06 had a factor of 14 and 61%. The four are from one study, by way of a later paper's figure, of films rich in H whose ratio we took to be 1:1:1, and don't lie on one line: deuterium's slope up to 200 °C is 0.89 eV, and H's from 300 °C is 1.29. In crystalline ZnO, where we set no bar as measured slopes disagree, HSE06's diffusivity at 300 °C was about 85 times two measured ones, which traps may lower. Models of films' anneals and transistors' drift that were built on like calculations have missed their tests against measurements."}, "density_g/cm³": 6.63, "sites": "28 in 7 cells, each chosen at random, apart from its cell's others", "of_which_are_in_a_lower_form_of_their_cell,_to_which_the_defect_led,_and_needn't_be_typical": 1, "mean_gap_eV": {"r²SCAN": 0.85, "HSE06": 1.87, "DD-PBE0": 2.5, "HISS": 2.76, "HSE06, relaxed": 1.94}, "sites_that_trap_no_further_electrons_in_r²SCAN,_which_alone_searched_them": 0, "other_sites_by_their_stable_charge_at_the_conduction_edge,_before_any_hop": {"r²SCAN": {"+1": 28}, "HSE06": {"+1": 28}, "DD-PBE0": {"+1": 28}, "HISS": {"+1": 28}, "HSE06, relaxed": {"+1": 25}}, "sites_whose_lowest_way_out_found_in_r²SCAN_is_to_ionise,_by_charge": {"−1": 16}, "the level (+1/−1) from the conduction edge, in eV": {"sites": 25, "mean": {"r²SCAN": 1.29, "HSE06": 1.16, "DD-PBE0": 0.88, "HISS": 0.87, "HSE06, relaxed": 1.1}, "standard_deviation": {"r²SCAN": 0.21, "HSE06": 0.21, "DD-PBE0": 0.21, "HISS": 0.23, "HSE06, relaxed": 0.21}, "least": {"r²SCAN": 0.93, "HSE06": 0.78, "DD-PBE0": 0.5, "HISS": 0.44, "HSE06, relaxed": 0.72}, "most": {"r²SCAN": 1.79, "HSE06": 1.58, "DD-PBE0": 1.31, "HISS": 1.27, "HSE06, relaxed": 1.55}, "note": "At 20 of those 25 sites it rests on a form that is shallow in r²SCAN, with a filled level over the conduction edge or within 0.3 eV of it, and half or more of such forms ionised in a larger cell."}, "the level (+1/−1) from the conduction edge once each charge has made the most downhill of its lowest few hops, if any, in eV": {"sites": 25, "mean": {"r²SCAN": 1.31, "HSE06": 1.18, "DD-PBE0": 0.9, "HISS": 0.89, "HSE06, relaxed": 1.12}, "standard_deviation": {"r²SCAN": 0.2, "HSE06": 0.19, "DD-PBE0": 0.2, "HISS": 0.2, "HSE06, relaxed": 0.2}, "least": {"r²SCAN": 0.93, "HSE06": 0.78, "DD-PBE0": 0.5, "HISS": 0.46, "HSE06, relaxed": 0.72}, "most": {"r²SCAN": 1.79, "HSE06": 1.58, "DD-PBE0": 1.31, "HISS": 1.27, "HSE06, relaxed": 1.55}, "note": "At 20 of those 25 sites it rests on a form that is shallow in r²SCAN, with a filled level over the conduction edge or within 0.3 eV of it, and half or more of such forms ionised in a larger cell."}, "the formation energy at charge +1, in eV": {"sites": 28, "mean": {"r²SCAN": -1.44, "HSE06": -1.33, "DD-PBE0": -1.05, "HISS": -1.0, "HSE06, relaxed": -1.28}, "standard_deviation": {"r²SCAN": 0.21, "HSE06": 0.23, "DD-PBE0": 0.23, "HISS": 0.27, "HSE06, relaxed": 0.23}, "least": {"r²SCAN": -1.82, "HSE06": -1.7, "DD-PBE0": -1.43, "HISS": -1.4, "HSE06, relaxed": -1.65}, "most": {"r²SCAN": -0.97, "HSE06": -0.75, "DD-PBE0": -0.48, "HISS": -0.33, "HSE06, relaxed": -0.71}, "HSE06's_mean_by_the_metals": {"In2Zn": "-1.30 at 6 sites", "In3": "-1.28 at 17 sites"}}, "the formation energy at charge −1, in eV": {"sites": 25, "mean": {"r²SCAN": 1.16, "HSE06": 1.0, "DD-PBE0": 0.73, "HISS": 0.76, "HSE06, relaxed": 0.95}, "standard_deviation": {"r²SCAN": 0.44, "HSE06": 0.45, "DD-PBE0": 0.45, "HISS": 0.5, "HSE06, relaxed": 0.45}, "least": {"r²SCAN": 0.09, "HSE06": -0.12, "DD-PBE0": -0.4, "HISS": -0.45, "HSE06, relaxed": -0.16}, "most": {"r²SCAN": 1.87, "HSE06": 1.69, "DD-PBE0": 1.42, "HISS": 1.47, "HSE06, relaxed": 1.69}, "note": "At 20 of those 25 sites it rests on a form that is shallow in r²SCAN, with a filled level over the conduction edge or within 0.3 eV of it, and half or more of such forms ionised in a larger cell."}, "the highest filled Kohn–Sham level with over 8% on H, where that is near or over the valence edge, at charge −1, from the conduction edge, in eV": {"sites": 21, "mean": {"HSE06": -1.51, "DD-PBE0": -2.14, "HISS": -2.3, "HSE06, relaxed": -1.59}, "standard_deviation": {"HSE06": 0.17, "DD-PBE0": 0.17, "HISS": 0.2, "HSE06, relaxed": 0.16}, "least": {"HSE06": -1.84, "DD-PBE0": -2.47, "HISS": -2.68, "HSE06, relaxed": -1.92}, "most": {"HSE06": -1.14, "DD-PBE0": -1.77, "HISS": -1.89, "HSE06, relaxed": -1.26}, "HSE06's_mean_by_the_metals": {"In2": "-1.55 at 11 sites", "InZn": "-1.47 at 5 sites"}, "note": "It leaves out any site whose level is buried in the valence band in one of these methods, and so may be too shallow."}, "the trapped electrons' Kohn–Sham level, where it's the highest filled one, at charge −1, from the conduction edge, in eV": {"sites": 24, "mean": {"r²SCAN": 0.0, "HSE06": -0.45, "DD-PBE0": -1.04, "HISS": -0.87, "HSE06, relaxed": -0.63}, "standard_deviation": {"r²SCAN": 0.21, "HSE06": 0.28, "DD-PBE0": 0.29, "HISS": 0.36, "HSE06, relaxed": 0.2}, "least": {"r²SCAN": -0.45, "HSE06": -1.04, "DD-PBE0": -1.65, "HISS": -1.6, "HSE06, relaxed": -1.06}, "most": {"r²SCAN": 0.35, "HSE06": 0.06, "DD-PBE0": -0.49, "HISS": -0.17, "HSE06, relaxed": -0.32}, "note": "It leaves out any site whose level is buried in the valence band in one of these methods, and so may be too shallow. At 22 of those 24 sites it rests on a form that is shallow in r²SCAN, with a filled level over the conduction edge or within 0.3 eV of it, and half or more of such forms ionised in a larger cell."}, "the level (+1/−1) from the conduction edge with H⁻ alone at −1, in eV": {"sites": 26, "mean": {"r²SCAN": 1.52, "HSE06": 1.4, "DD-PBE0": 1.12, "HISS": 1.03, "HSE06, relaxed": 1.35}, "standard_deviation": {"r²SCAN": 0.2, "HSE06": 0.2, "DD-PBE0": 0.21, "HISS": 0.23, "HSE06, relaxed": 0.2}, "least": {"r²SCAN": 1.15, "HSE06": 1.01, "DD-PBE0": 0.73, "HISS": 0.61, "HSE06, relaxed": 0.97}, "most": {"r²SCAN": 1.94, "HSE06": 1.86, "DD-PBE0": 1.57, "HISS": 1.51, "HSE06, relaxed": 1.8}}, "the formation energy at charge −1 with H⁻ alone, in eV": {"sites": 26, "mean": {"r²SCAN": 1.61, "HSE06": 1.49, "DD-PBE0": 1.2, "HISS": 1.08, "HSE06, relaxed": 1.44}, "standard_deviation": {"r²SCAN": 0.39, "HSE06": 0.38, "DD-PBE0": 0.38, "HISS": 0.42, "HSE06, relaxed": 0.38}, "least": {"r²SCAN": 0.88, "HSE06": 0.81, "DD-PBE0": 0.52, "HISS": 0.39, "HSE06, relaxed": 0.76}, "most": {"r²SCAN": 2.28, "HSE06": 2.14, "DD-PBE0": 1.86, "HISS": 1.84, "HSE06, relaxed": 2.09}, "HSE06's_mean_by_the_metals": {"In2": "1.49 at 15 sites", "In3": "1.51 at 3 sites", "InZn": "1.50 at 5 sites"}}, "the energy at charge −1 of the hydroxyl beside trapped electrons, over H⁻'s, in eV": {"sites": 23, "mean": {"r²SCAN": -0.48, "HSE06": -0.51, "DD-PBE0": -0.5, "HISS": -0.3, "HSE06, relaxed": -0.52}, "standard_deviation": {"r²SCAN": 0.34, "HSE06": 0.33, "DD-PBE0": 0.33, "HISS": 0.37, "HSE06, relaxed": 0.32}, "least": {"r²SCAN": -1.41, "HSE06": -1.41, "DD-PBE0": -1.4, "HISS": -1.2, "HSE06, relaxed": -1.4}, "most": {"r²SCAN": 0.07, "HSE06": 0.02, "DD-PBE0": 0.04, "HISS": 0.46, "HSE06, relaxed": -0.03}, "note": "At 21 of those 23 sites it rests on a form that is shallow in r²SCAN, with a filled level over the conduction edge or within 0.3 eV of it, and half or more of such forms ionised in a larger cell."}, "the barrier of the lowest hop found at charge −1 (H moves among the metals), in eV": {"sites": 22, "mean": {"HSE06": 0.87, "DD-PBE0": 0.87, "HISS": 0.95, "HSE06, relaxed": 0.87}, "standard_deviation": {"HSE06": 0.37, "DD-PBE0": 0.36, "HISS": 0.4, "HSE06, relaxed": 0.36}, "least": {"HSE06": 0.29, "DD-PBE0": 0.29, "HISS": 0.22, "HSE06, relaxed": 0.3}, "most": {"HSE06": 1.69, "DD-PBE0": 1.69, "HISS": 1.86, "HSE06, relaxed": 1.68}, "HSE06's_mean_by_the_metals": {"In2": "0.88 at 12 sites", "In3": "1.09 at 3 sites", "InZn": "0.63 at 4 sites"}, "note": "In r²SCAN the defect would probably ionise first at 11 of them, and the hop is shallow at 9 of them, where a larger cell would probably lower its barrier."}, "log10 of the rate per second of the lowest hop found at charge −1 (H moves among the metals), at 100 °C": {"sites": 21, "mean": {"HSE06": 1.2, "DD-PBE0": 1.2, "HISS": 0.2, "HSE06, relaxed": 1.2}, "standard_deviation": {"HSE06": 5.1, "DD-PBE0": 5.1, "HISS": 5.5, "HSE06, relaxed": 5.1}}, "log10 of the rate per second of the lowest hop found at charge −1 (H moves among the metals), at 250 °C": {"sites": 21, "mean": {"HSE06": 4.6, "DD-PBE0": 4.6, "HISS": 3.9, "HSE06, relaxed": 4.6}, "standard_deviation": {"HSE06": 3.7, "DD-PBE0": 3.7, "HISS": 3.9, "HSE06, relaxed": 3.7}}, "log10 of the rate per second of the lowest hop found at charge −1 (H moves among the metals), at 400 °C": {"sites": 21, "mean": {"HSE06": 6.5, "DD-PBE0": 6.5, "HISS": 6.0, "HSE06, relaxed": 6.5}, "standard_deviation": {"HSE06": 2.9, "DD-PBE0": 2.9, "HISS": 3.1, "HSE06, relaxed": 3.0}}, "the barrier of the lowest hop found at charge +1 (the proton moves to another O), in eV": {"sites": 24, "mean": {"r²SCAN": 0.65, "HSE06": 0.67, "DD-PBE0": 0.68, "HISS": 0.73, "HSE06, relaxed": 0.68}, "standard_deviation": {"r²SCAN": 0.29, "HSE06": 0.3, "DD-PBE0": 0.3, "HISS": 0.32, "HSE06, relaxed": 0.3}, "least": {"r²SCAN": 0.24, "HSE06": 0.23, "DD-PBE0": 0.24, "HISS": 0.2, "HSE06, relaxed": 0.24}, "most": {"r²SCAN": 1.15, "HSE06": 1.17, "DD-PBE0": 1.18, "HISS": 1.22, "HSE06, relaxed": 1.15}, "HSE06's_mean_by_the_metals": {"In2Zn": "0.66 at 5 sites", "In3": "0.69 at 14 sites"}}, "log10 of the rate per second of the lowest hop found at charge +1 (the proton moves to another O), at 100 °C": {"sites": 24, "mean": {"r²SCAN": 5.3, "HSE06": 5.0, "DD-PBE0": 5.0, "HISS": 4.2, "HSE06, relaxed": 4.9}, "standard_deviation": {"r²SCAN": 4.0, "HSE06": 4.0, "DD-PBE0": 4.0, "HISS": 4.1, "HSE06, relaxed": 3.9}}, "log10 of the rate per second of the lowest hop found at charge +1 (the proton moves to another O), at 250 °C": {"sites": 24, "mean": {"r²SCAN": 7.5, "HSE06": 7.3, "DD-PBE0": 7.2, "HISS": 6.6, "HSE06, relaxed": 7.2}, "standard_deviation": {"r²SCAN": 2.9, "HSE06": 2.8, "DD-PBE0": 2.8, "HISS": 2.9, "HSE06, relaxed": 2.8}}, "log10 of the rate per second of the lowest hop found at charge +1 (the proton moves to another O), at 400 °C": {"sites": 24, "mean": {"r²SCAN": 8.7, "HSE06": 8.5, "DD-PBE0": 8.5, "HISS": 8.0, "HSE06, relaxed": 8.5}, "standard_deviation": {"r²SCAN": 2.3, "HSE06": 2.2, "DD-PBE0": 2.2, "HISS": 2.3, "HSE06, relaxed": 2.2}}}